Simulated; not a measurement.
{"material": "Ba(110) on MgO(001) (rock salt structure)", "family": "metal films on oxides and halides", "design": {"metal": "Ba(110)", "substrate": "MgO(001)"}, "interface": "Ba(110) on MgO(001) (rock salt structure)", "metal_structure": "bcc", "model": "A clean film on a clean face, at 0 K. It is strained to a common cell with at least six of its atoms to a layer, and never to a smaller one or a multiple of that, even where the two lattices match, so it usually meets the face at many different sites. The work of adhesion is the work to part them, or twice the metal's surface energy if that is less. The contact angle follows from it by the Young–Dupré equation.", "method": "r²SCAN+rVV10 with PAW at 450 eV, in the DFT code. The learned potential PET-MAD searched for the face's reconstruction and the film's placing, and DFT relaxed the lowest that it found, with the ceramic's lower half held and the film's outer layers rigid. There is no dipole correction. Each material's crystal and surface energy, and an insulator's band edges, were calculated once beforehand, and aren't among this design's timed runs.", "check_against_measurements": {"summary": "The work of adhesion was compared with published wetting, mostly read at second hand (Harding 1970, Ogino 1973, Li 1992, Gladkikh 2015, and others). Nearly all is of liquid drops, whose works were divided by 0.78, the median ratio of the liquids' measured tensions to the calculated surface energies. On 46 pairs, changes were 0.73 J/m² off, against 0.84 for predicting none, but changes of substrate alone were no better than predicting none, and Fe, Co and Ni on silica came out about 1 J/m² too low. So the least change is supported only for a change of metal. A single contact angle, fitted to all pairs, does better, at 0.60. Pairs that reacted in the laboratory were left out, though some are allowed here, such as Ti on MgO. The angle was not scored, and the height and the barrier are unchecked. Three pairs that were found later, on Y₂O₃ and BaTiO₃, were missed by 0.4 to 0.6 J/m², and leave those figures nearly as they are. Only 16 of the listed crystals were compared, so the rest are unchecked, as are films of Sb, Bi and compounds.", "properties": {"work of adhesion": {"bar": "missed, with an error in a change of 0.73 J/m² where at most 0.45 was allowed, and 73% of signs right where 80% were needed", "least_change_taken_as_resolved": "0.8 J/m²"}}, "failed": {"a work of adhesion's change between two substrates": "an error in a change of 0.68 J/m², against a bar of 0.45 and 0.60 for predicting no change"}}, "work_of_adhesion_J_per_m2": 0.34, "work_to_part_J_per_m2": 0.34, "work_to_part_before_sides_relax_J_per_m2": 0.37, "work_to_part_by_PET_MAD_J_per_m2": 0.08, "contact_angle_degrees": 99, "metal_surface_energy_J_per_m2": 0.4, "ceramic_surface_energy_mean_of_both_faces_J_per_m2": 1.26, "first_layer_above_highest_ceramic_atom_angstrom": 3.32, "first_layer_to_nearest_ceramic_atom": {"Ba–O": {"least_angstrom": 3.3, "mean_angstrom": 3.54}, "Ba–Mg": {"least_angstrom": 3.66, "mean_angstrom": 3.7}}, "area_angstrom2": 105.6, "film_principal_strains": [0.0258, -0.0329], "angle_as_laid_between_film_shortest_in_plane_bond_and_face_shortest_repeat_degrees": 0.0, "k_mesh": [3, 2, 1], "electron_barrier_with_HSE06_edges_eV": 2.05, "ceramic_HSE06_gap_on_its_mesh_eV": 6.61, "barrier_range_over_the_middle_atoms_eV": 0.25, "barrier_definition": "The bulk's HSE06 conduction edge, lined up on the electrostatic potential at the slab's middle atoms, less the slab's r²SCAN+rVV10 Fermi level. The range is the span of those atoms' line-ups. That span is between single sites of a thin, relaxed slab, and isn't the mean's error. In 101 test designs the innermost atoms alone moved the mean by at most about 0.25 eV.", "bulk_HSE06_and_r2SCAN_edges_seconds_on_16_CPUs": 3, "structure_relaxed_by_PET_MAD": {"cell_angstrom": [[8.899, 0.0, 0.0], [0.0, 11.866, 0.0], [0.0, 0.0, 31.51]], "elements": ["O", "O", "O", "O", "O", "O", "O", "O", "O", "O", "O", "O", "Mg", "Mg", "Mg", "Mg", "Mg", "Mg", "Mg", "Mg", "Mg", "Mg", "Mg", "Mg", "O", "O", "O", "O", "O", "O", "O", "O", "O", "O", "O", "O", "Mg", "Mg", "Mg", "Mg", "Mg", "Mg", "Mg", "Mg", "Mg", "Mg", "Mg", "Mg", "O", "O", "O", "O", "O", "O", "O", "O", "O", "O", "O", "O", "Mg", "Mg", "Mg", "Mg", "Mg", "Mg", "Mg", "Mg", "Mg", "Mg", "Mg", "Mg", "O", "O", "O", "O", "O", "O", "O", "O", "O", "O", "O", "O", "Mg", "Mg", "Mg", "Mg", "Mg", "Mg", "Mg", "Mg", "Mg", "Mg", "Mg", "Mg", "Ba", "Ba", "Ba", "Ba", "Ba", "Ba", "Ba", "Ba", "Ba", "Ba", "Ba", "Ba", "Ba", "Ba", "Ba", "Ba", "Ba", "Ba", "Ba", "Ba", "Ba", "Ba", "Ba", "Ba"], "positions_angstrom": [[1.483, 1.483, 5.5], [1.483, 4.45, 5.5], [1.483, 7.416, 5.5], [1.483, 10.383, 5.5], [4.45, 1.483, 5.5], [4.45, 4.45, 5.5], [4.45, 7.416, 5.5], [4.45, 10.383, 5.5], [7.416, 1.483, 5.5], [7.416, 4.45, 5.5], [7.416, 7.416, 5.5], [7.416, 10.383, 5.5], [0.0, -0.0, 5.54], [0.0, 2.966, 5.54], [0.0, 5.933, 5.54], [0.0, 8.899, 5.54], [2.966, -0.0, 5.54], [2.966, 2.966, 5.54], [2.966, 5.933, 5.54], [2.966, 8.899, 5.54], [5.933, -0.0, 5.54], [5.933, 2.966, 5.54], [5.933, 5.933, 5.54], [5.933, 8.899, 5.54], [0.0, 0.0, 7.622], [0.0, 2.966, 7.622], [0.0, 5.933, 7.622], [0.0, 8.899, 7.622], [2.966, 0.0, 7.622], [2.966, 2.966, 7.622], [2.966, 5.933, 7.622], [2.966, 8.899, 7.622], [5.933, 0.0, 7.622], [5.933, 2.966, 7.622], [5.933, 5.933, 7.622], [5.933, 8.899, 7.622], [1.483, 1.483, 7.622], [1.483, 4.45, 7.622], [1.483, 7.416, 7.622], [1.483, 10.383, 7.622], [4.45, 1.483, 7.622], [4.45, 4.45, 7.622], [4.45, 7.416, 7.622], [4.45, 10.383, 7.622], [7.416, 1.483, 7.622], [7.416, 4.45, 7.622], [7.416, 7.416, 7.622], [7.416, 10.383, 7.622], [1.482, 1.49, 9.749], [1.487, 4.443, 9.762], [1.485, 7.412, 9.728], [1.483, 10.384, 9.72], [4.451, 1.487, 9.732], [4.449, 4.454, 9.759], [4.453, 7.41, 9.744], [4.453, 10.381, 9.72], [7.42, 1.483, 9.737], [7.417, 4.449, 9.747], [7.414, 7.417, 9.733], [7.417, 10.384, 9.73], [0.004, 0.003, 9.71], [0.007, 2.968, 9.727], [0.004, 5.923, 9.718], [-0.001, 8.904, 9.699], [2.963, 0.008, 9.704], [2.963, 2.972, 9.732], [2.968, 5.926, 9.728], [2.971, 8.893, 9.7], [5.935, -0.004, 9.701], [5.932, 2.974, 9.718], [5.93, 5.934, 9.721], [5.932, 8.898, 9.708], [8.903, -0.013, 11.867], [8.885, 2.952, 11.917], [8.9, 5.948, 11.848], [8.907, 8.91, 11.836], [2.973, -0.008, 11.826], [2.984, 2.952, 11.917], [2.959, 5.949, 11.908], [2.965, 8.904, 11.822], [5.93, -0.012, 11.848], [5.938, 2.956, 11.859], [5.948, 5.95, 11.904], [5.934, 8.91, 11.862], [1.488, 1.466, 11.873], [1.48, 4.444, 11.912], [1.479, 7.424, 11.784], [1.494, 10.378, 11.778], [4.459, 1.468, 11.798], [4.458, 4.458, 11.88], [4.449, 7.432, 11.857], [4.441, 10.381, 11.777], [7.409, 1.468, 11.8], [7.418, 4.454, 11.846], [7.429, 7.43, 11.794], [7.419, 10.381, 11.824], [6.607, 6.449, 15.461], [11.143, 6.484, 15.467], [9.609, 10.498, 15.575], [8.207, 14.482, 15.404], [5.206, 10.458, 15.553], [12.55, 14.452, 15.428], [5.147, 4.52, 18.879], [9.611, 4.525, 18.879], [8.118, 8.459, 18.897], [6.675, 12.471, 18.888], [12.577, 8.477, 18.902], [11.124, 12.455, 18.898], [6.632, 6.514, 22.468], [11.082, 6.514, 22.468], [9.599, 10.47, 22.468], [8.116, 14.425, 22.468], [5.149, 10.47, 22.468], [12.565, 14.425, 22.468], [5.149, 4.537, 26.01], [9.599, 4.537, 26.01], [8.116, 8.492, 26.01], [6.632, 12.447, 26.01], [12.565, 8.492, 26.01], [11.082, 12.447, 26.01]]}, "structure_relaxed_by_DFT": {"cell_angstrom": [[8.899, 0.0, 0.0], [0.0, 11.866, 0.0], [0.0, 0.0, 31.51]], "elements": ["O", "O", "O", "O", "O", "O", "O", "O", "O", "O", "O", "O", "Mg", "Mg", "Mg", "Mg", "Mg", "Mg", "Mg", "Mg", "Mg", "Mg", "Mg", "Mg", "O", "O", "O", "O", "O", "O", "O", "O", "O", "O", "O", "O", "Mg", "Mg", "Mg", "Mg", "Mg", "Mg", "Mg", "Mg", "Mg", "Mg", "Mg", "Mg", "O", "O", "O", "O", "O", "O", "O", "O", "O", "O", "O", "O", "Mg", "Mg", "Mg", "Mg", "Mg", "Mg", "Mg", "Mg", "Mg", "Mg", "Mg", "Mg", "O", "O", "O", "O", "O", "O", "O", "O", "O", "O", "O", "O", "Mg", "Mg", "Mg", "Mg", "Mg", "Mg", "Mg", "Mg", "Mg", "Mg", "Mg", "Mg", "Ba", "Ba", "Ba", "Ba", "Ba", "Ba", "Ba", "Ba", "Ba", "Ba", "Ba", "Ba", "Ba", "Ba", "Ba", "Ba", "Ba", "Ba", "Ba", "Ba", "Ba", "Ba", "Ba", "Ba"], "positions_angstrom": [[1.483, 1.483, 5.5], [1.483, 4.45, 5.5], [1.483, 7.416, 5.5], [1.483, 10.383, 5.5], [4.45, 1.483, 5.5], [4.45, 4.45, 5.5], [4.45, 7.416, 5.5], [4.45, 10.383, 5.5], [7.416, 1.483, 5.5], [7.416, 4.45, 5.5], [7.416, 7.416, 5.5], [7.416, 10.383, 5.5], [0.0, -0.0, 5.54], [0.0, 2.966, 5.54], [0.0, 5.933, 5.54], [0.0, 8.899, 5.54], [2.966, -0.0, 5.54], [2.966, 2.966, 5.54], [2.966, 5.933, 5.54], [2.966, 8.899, 5.54], [5.933, -0.0, 5.54], [5.933, 2.966, 5.54], [5.933, 5.933, 5.54], [5.933, 8.899, 5.54], [0.0, 0.0, 7.622], [0.0, 2.966, 7.622], [0.0, 5.933, 7.622], [0.0, 8.899, 7.622], [2.966, 0.0, 7.622], [2.966, 2.966, 7.622], [2.966, 5.933, 7.622], [2.966, 8.899, 7.622], [5.933, 0.0, 7.622], [5.933, 2.966, 7.622], [5.933, 5.933, 7.622], [5.933, 8.899, 7.622], [1.483, 1.483, 7.622], [1.483, 4.45, 7.622], [1.483, 7.416, 7.622], [1.483, 10.383, 7.622], [4.45, 1.483, 7.622], [4.45, 4.45, 7.622], [4.45, 7.416, 7.622], [4.45, 10.383, 7.622], [7.416, 1.483, 7.622], [7.416, 4.45, 7.622], [7.416, 7.416, 7.622], [7.416, 10.383, 7.622], [1.482, 1.495, 9.738], [1.487, 4.439, 9.756], [1.484, 7.408, 9.702], [1.483, 10.386, 9.691], [4.448, 1.49, 9.713], [4.446, 4.455, 9.753], [4.451, 7.405, 9.728], [4.449, 10.38, 9.691], [7.418, 1.483, 9.719], [7.416, 4.448, 9.732], [7.413, 7.415, 9.711], [7.415, 10.383, 9.709], [-0.0, -0.002, 9.724], [0.001, 2.962, 9.743], [0.001, 5.927, 9.728], [-0.004, 8.908, 9.707], [2.963, 0.006, 9.71], [2.966, 2.968, 9.748], [2.966, 5.929, 9.743], [2.969, 8.892, 9.705], [5.936, -0.009, 9.712], [5.932, 2.969, 9.733], [5.931, 5.937, 9.738], [5.933, 8.9, 9.72], [8.904, -0.017, 11.836], [8.876, 2.944, 11.922], [8.896, 5.948, 11.825], [8.91, 8.915, 11.795], [2.973, -0.012, 11.795], [2.987, 2.95, 11.944], [2.948, 5.952, 11.908], [2.958, 8.903, 11.788], [5.92, -0.023, 11.812], [5.935, 2.954, 11.837], [5.953, 5.959, 11.905], [5.927, 8.91, 11.83], [1.486, 1.453, 11.851], [1.467, 4.449, 11.871], [1.467, 7.438, 11.76], [1.499, 10.378, 11.749], [4.466, 1.452, 11.782], [4.466, 4.46, 11.865], [4.444, 7.442, 11.836], [4.431, 10.376, 11.744], [7.396, 1.447, 11.792], [7.414, 4.454, 11.822], [7.437, 7.449, 11.778], [7.417, 10.378, 11.824], [6.627, 6.461, 15.208], [11.178, 6.473, 15.24], [9.579, 10.492, 15.416], [8.184, 14.471, 15.184], [5.219, 10.486, 15.375], [12.521, 14.441, 15.165], [5.143, 4.538, 18.758], [9.61, 4.543, 18.767], [8.073, 8.475, 18.806], [6.702, 12.476, 18.802], [12.542, 8.499, 18.801], [11.138, 12.472, 18.803], [6.641, 6.514, 22.406], [11.091, 6.514, 22.406], [9.607, 10.469, 22.406], [8.124, 14.424, 22.406], [5.158, 10.469, 22.406], [12.574, 14.424, 22.406], [5.158, 4.536, 25.948], [9.607, 4.536, 25.948], [8.124, 8.491, 25.948], [6.641, 12.447, 25.948], [12.574, 8.491, 25.948], [11.09, 12.447, 25.948]]}, "run_times": ["search of a film's placings with PET-MAD (120 atoms): 91 s on 16 vCPUs (AMD EPYC).", "r²SCAN+rVV10 relaxation of a slab, 5 runs (24 to 120 atoms): 16 to 182 s each on 16 vCPUs (AMD EPYC).", "r²SCAN+rVV10 levels of a slab (120 atoms): 60 s on 16 vCPUs (AMD EPYC)."]}